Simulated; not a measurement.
{"formula": "Sn2Te2Se", "space_group": "R-3m", "property": "orbital make-up of the electronic states", "method": {"name": "r²SCAN+rVV10, with Löwdin's projections of the states", "program": "our DFT code", "known_error": "In our tests on 61 crystals, our DFT code and VASP agreed within 0.05 eV on a centre and 1 point on a share nine times in ten, but another choice of orbitals often changes a share by 10 to 60% of itself, and typically moves a centre by 0.1 eV, or by 0.3 for an early metal's d and 0.7 for a metal's p."}, "notes": ["Our DFT code projects the states on free atoms' orbitals, made orthogonal by Löwdin's method, and our own script averages over energy, so counts and shares are approximate.", "A shell's centre is the mean energy of the middle 80% of its filled states, over all its element's atoms, and its marks are the means around their 10% and 90% points. Its count includes its share of the bonds, so a formally empty shell has one too.", "Energies are from the Fermi level, and states are counted down to −17 eV. A shell may have gaps between its marks, so its centre is a mean and needn't be a level. Weight in a distant band can pull a mark far out, and the centre too.", "Densities of states are of both spins, and are converged to about 5%, except beside narrow peaks and in dips. Those at the Fermi level are averaged over about 0.1 eV, so beside a steep edge they take in its tail.", "The rest of the states lies in shells that aren't named, such as most elements' outer s, or in no orbital, as between the atoms.", "These states are calculated without spin–orbit coupling, which would split Se 4p, Sn 5p and Te 5p."], "values": {"filled_shells": {"Sn 5s": {"electrons_per_atom": 1.6, "centre_eV": -6.91, "lower_mark_eV": -10.8, "upper_mark_eV": -1.4}, "Sn 5p": {"electrons_per_atom": 2.1, "centre_eV": null, "lower_mark_eV": null, "upper_mark_eV": -1.5}, "Te 5s": {"electrons_per_atom": 1.8, "centre_eV": -11.2, "lower_mark_eV": -12.2, "upper_mark_eV": -6.5}, "Te 5p": {"electrons_per_atom": 4.2, "centre_eV": -2.68, "lower_mark_eV": -5.9, "upper_mark_eV": -1.0}, "Se 4p": {"electrons_per_atom": 4.4, "centre_eV": -3.48, "lower_mark_eV": -6.8, "upper_mark_eV": -1.2}}, "states_at_the_fermi_level_per_eV_per_atom": 0.4, "mean_states_per_eV_per_atom_in_ranges_from_the_fermi_level": {"−1.5 to 0 eV": 0.45, "−0.3 to 0 eV": 0.28, "0 to 0.3 eV": 0.57, "0 to 1.5 eV": 0.27}, "shares_at_the_fermi_level_percent": {"Te 5p": 41, "Sn 5s": 25, "Se 4p": 19, "Sn 5p": 11, "Te 5s": 1, "the rest": 4}, "states_at_the_fermi_level_per_eV_per_atom_of_its_element": {"Sn 5s": 0.25, "Sn 5p": 0.11, "Te 5s": 0.008, "Te 5p": 0.42, "Se 4p": 0.38}}, "structure": {"cell": {"a": 4.171, "c": 29.646}, "sites": [["Sn", "6c", 0, 0, 0.3924], ["Te", "6c", 0, 0, 0.2178], ["Se", "3a", 0, 0, 0]], "relaxed_in": "r²SCAN+rVV10", "starting_structure": "a calculated one from the Alexandria database"}, "ground_state": {"method": "r²SCAN+rVV10", "program": "our DFT code", "energy_above_hull_meV_per_atom": 13, "magnetic_order": "none"}, "repeats": [{"of": "the analysis of the shells", "report": ["Where the record gives no value, any figure that this repeat has for it isn't a value either.", "Our own script projected VASP's r²SCAN+rVV10 states of our DFT code's structure on free atoms' orbitals, made orthogonal by Löwdin's method, so counts and shares are approximate.", "Filled states per atom, of the shells that this analysis covers, with their centre, and in brackets their mean energies around the 10% and the 90% mark: Sn 5s, 1.6 electrons at −6.88 eV (−10.81 to −1.36); Sn 5p, 2.1 electrons at −4.42 eV (−12.24 to −1.47); Te 5s, 1.8 electrons at −11.21 eV (−12.23 to −6.54); Te 5p, 4.2 electrons at −2.69 eV (−5.96 to −1.00); Se 4p, 4.4 electrons at −3.49 eV (−6.86 to −1.20).", "Energies are from the Fermi level, and states are counted down to −17 eV. A shell may have gaps between its marks, and a little weight in a distant band can pull either one far out."]}, {"of": "the analysis of the Fermi level", "report": ["Where the record gives no value, any figure that this repeat has for it isn't a value either.", "Our own script projected VASP's r²SCAN+rVV10 states of our DFT code's structure on free atoms' orbitals, made orthogonal by Löwdin's method, so counts and shares are approximate.", "States at the Fermi level, per eV and per atom of each element: Sn 5s 0.251, Sn 5p 0.108, Te 5s 0.008, Te 5p 0.406 and Se 4p 0.368. So the states there are 25% Sn 5s, 11% Sn 5p, 1% Te 5s, 41% Te 5p, 18% Se 4p and 4% in other orbitals.", "All the states, of both spins, per eV and atom: 0.399 at the Fermi level. Below it they average 0.277 over 0.3 eV and 0.453 over 1.5 eV, and above it 0.569 and 0.267.", "Within 1.5 eV of the Fermi level, and averaged over about 0.1 eV, that density is highest (0.86) at the lower end of that range. Unaveraged, it is under 0.002, as in a gap or a very light band, from about +1.20 to +1.55 eV."]}], "notes_on_the_results": {"notes": ["Part of Sn 5p lies far down, among the s bands, which pull its lower mark down to −12.3 eV, and can pull its centre too, which comes out at −4.46 eV, so neither is given as a value.", "Within 1.5 eV of the Fermi level the density of states, per eV and atom and averaged over about 0.1 eV, is highest (0.86) at the lower end of that range. Unaveraged, it is under 0.002, as in a gap or a very light band, from about +1.18 to +1.58 eV."]}, "run_times": {"this_property": ["Our DFT code, r²SCAN+rVV10 single point with density of states (5 atoms, 10×10×10 k-mesh, 18×18×18 k-mesh for the density of states): 22 s on 16 vCPUs (AMD EPYC)."]}}